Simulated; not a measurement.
{"formula": "YAg3S3", "space_group": "R-3", "property": "dielectric response", "method": {"name": "r²SCAN perturbation theory, at 0 K", "program": "dft"}, "notes": ["The indices and the reflectance, at normal incidence, hold well below the gap and above the vibrations, and the polarisability is by Clausius and Mossotti's relation. A single permittivity is a mean over directions, and the single index and the reflectance follow from the mean electronic permittivity. The principal indices are listed lowest first, and the birefringence is their spread.", "Tensors have x along a and y in the plane of a and b, and a Born tensor is that of the atom at its site's listed position, with a row for each direction of the field.", "The listed frequencies are harmonic, at Γ and transverse, with each degenerate set given once. Stability away from Γ wasn't calculated.", "The remaining notes are on the crystal's structure and ground state.", "r²SCAN puts Cu's and Ag's filled d levels too high, so such a compound's gap is typically 0.6 to 1.1 eV too narrow, and can close."], "caution": "The crystal's structure or ground state is in some doubt; see the notes after the results.", "values": {"static_permittivity": 24.1, "electronic_permittivity": 7.49, "ionic_permittivity": 16.6, "refractive_index": 2.74, "principal_refractive_indices": [2.701, 2.755, 2.755], "birefringence": 0.055, "reflectance_below_the_gap": 0.216, "electronic_polarisability_Å3_per_formula_unit": 24.6, "static_permittivity_tensor": [[15.0, 0, 0], [0, 15.0, 0], [0, 0, 42.2]], "electronic_permittivity_tensor": [[7.59, 0, 0], [0, 7.59, 0], [0, 0, 7.29]], "born_charges_e": [{"site": "Ag", "mean": 1.14, "tensor": [[1.23, 0.1, 0.07], [0.08, 1.04, 0.05], [-0.05, 0.23, 1.16]]}, {"site": "Y", "mean": 4.28, "tensor": [[4.13, -0.01, 0], [0.01, 4.13, 0], [0, 0, 4.56]]}, {"site": "S", "mean": -2.57, "tensor": [[-2.76, -0.27, 0.43], [-0.26, -2.27, -0.61], [0.44, -0.44, -2.68]]}], "infrared_active_frequencies_cm-1": [35, 44, 56, 86, 92, 118, 157, 169, 229, 233, 271, 306], "permittivity_that_each_adds": [0.33, 8.36, 0.62, 0.12, 1.29, 0.22, 0.87, 0.82, 1.05, 2.82, 0.11, 0.0], "other_optical_frequencies_cm-1": [26, 42, 43, 69, 81, 88, 112, 131, 167, 176, 241, 283, 288, 295], "highest_polar_longitudinal_frequency_cm-1": 306}, "structure": {"cell": {"a": 7.231, "c": 19.926}, "sites": [["Ag", "18f", 0.0065, 0.2448, 0.1162], ["Y", "6c", 0, 0, 0.3368], ["S", "18f", 0.0065, 0.388, 0.9207]], "relaxed_in": "r²SCAN", "starting_structure": "a calculated one from the Alexandria database"}, "ground_state": {"method": "r²SCAN", "program": "dft", "energy_above_hull_meV_per_atom": 31, "magnetic_order": "none"}, "notes_on_the_results": {"notes": ["Of the 16.6 that the ions add to the mean permittivity, 8.36 comes from the vibration at 44 cm⁻¹ (kinetic energy 66% Ag and 32% S) and 2.82 from that at 233 cm⁻¹ (78% S and 16% Y). The lowest vibration that adds 0.1 or more is at 35 cm⁻¹ (98% Ag), and adds 0.33. The polar vibrations' mean frequency, weighted by what each adds and taken over inverse squares, is 57 cm⁻¹.", "The lowest optical vibration's kinetic energy is 93% Ag, and the highest one's 97% S.", "The structure's symmetry forbids piezoelectricity.", "The remaining notes are on the crystal's structure and ground state.", "The crystal's relaxation moved far from the starting structure."], "on_the_method": {"known_error": "In our tests against measurements, in r²SCAN, electronic permittivities over 5, in transition metals' compounds, were typically 16% too high (12 crystals), and static ones from 20 to 40 were 16% off (20, mostly measured at room temperature)."}}, "run_times": {"this_property": ["r²SCAN DFPT Γ-point phonons, permittivity and Born charges with their ground state (14 atoms, 4×4×4 k-mesh, further k-points of its own for the field's response): 49 s on 16 vCPUs (AMD EPYC).", "r²SCAN DFPT Γ-point phonons with their ground state (14 atoms, 6×6×6 k-mesh): 49 s on 16 vCPUs (AMD EPYC).", "Together these used 26 vCPU-minutes."]}}